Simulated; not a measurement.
{"formula": "HfSnO3", "space_group": "R-3", "property": "one free layer's structure and bands, and the energy to peel it off the crystal", "method": {"name": "r²SCAN+rVV10, with HSE06 for the gap that is marked so", "program": "dft", "known_error": "In our tests its exfoliation energies lay within the wide scatter of measurements for three crystals and 35% under the one measurement for a fourth, the gaps of 11 monolayers were on average a fifth narrower than tunnelling spectra give on a substrate (which itself narrows them), and the ionisation energies of three dichalcogenides were within 0.15 eV of the usual values on a substrate, so that with the narrow gaps their affinities came out 0.4 to 0.6 eV too large, while wide-gap BN's ionisation energy was 1.5 eV too small. Those tests were all without HSE06."}, "notes": ["The layer's other figures leave out spin–orbit coupling.", "The layer was relaxed with about 14 Å of vacuum between its images, keeping its symmetry, and wasn't tested for distortions or unstable vibrations. Its cell is converged to about 0.3% by its stress, with any steps made between relaxations in fixed cells.", "The space group and the ground state are the bulk crystal's, as are the sizes of the errors in the later notes, though their warnings about the method hold for the layer too.", "The remaining notes are on the crystal's structure and ground state.", "The gap in r²SCAN+rVV10 is typically 20 to 30% too narrow, by our tests."], "caution": "Some of these results are doubtful; see the notes after them.", "structure": {"free_layer": {"layer_group_in_its_standard_setting": "p-31m", "cell": {"a": 5.376, "b": 5.376, "gamma": 120.0}, "columns": ["element", "x", "y", "height_Å"], "atoms": [["Hf", 0.3333, 0.6667, 0.0], ["Hf", 0.6667, 0.3333, 0.0], ["Sn", 0.0, 0.0, -2.2], ["Sn", 0.0, 0.0, 2.2], ["O", 0.0, 0.6564, -1.101], ["O", 0.3436, 0.3436, -1.101], ["O", 0.6564, 0.0, -1.101], ["O", 0.0, 0.3436, 1.101], ["O", 0.3436, 0.0, 1.101], ["O", 0.6564, 0.6564, 1.101]], "relaxed_in": "r²SCAN+rVV10"}, "bulk_crystal": {"cell": {"a": 5.376, "c": 20.384}, "sites": [["Hf", "6c", 0, 0, 0.1674], ["Sn", "6c", 0, 0, 0.3921], ["O", "18f", 0.0014, 0.3442, 0.5539]], "relaxed_in": "r²SCAN+rVV10", "starting_structure": "a calculated one from the Materials Project"}}, "values": {"exfoliation_energy_meV_per_Å2": 15.0, "exfoliation_energy_meV_per_atom": 38, "layer_band_gap_eV": 3.87, "layer_gap_is_direct": false, "layer_least_direct_gap_eV": 4.2, "layer_valence_top_at": "Γ", "layer_conduction_bottom_at": "K", "layer_band_gap_hse06_eV": 4.6, "layer_band_gap_with_spin_orbit_eV": 3.83, "layer_ionisation_energy_eV": 5.84, "layer_electron_affinity_eV": 1.97, "layer_magnetic_order": "none", "layer_thickness_between_outermost_nuclei_Å": 4.4, "layer_strain_when_freed_percent": 0.0, "layer_spacing_in_the_crystal_Å": 6.79, "shortest_contact_between_layers_Å": 3.92}, "ground_state": {"method": "r²SCAN+rVV10", "program": "dft", "energy_above_hull_meV_per_atom": 149, "magnetic_order": "none"}, "notes_on_the_results": {"notes": ["Where the edges lie is less sure than the gap, since other valleys may come close.", "In HSE06, by the DFT code, at the same positions and without spin–orbit coupling, the layer's gap is 4.60 eV, indirect by 0.31 eV. The crystal's gap in HSE06 is 3.03 eV.", "In the DFT code's r²SCAN+rVV10, the layer's gap is 3.83 eV with spin–orbit coupling and 3.87 eV without.", "The shortest contact between the crystal's layers is Sn–O, which may be partly a chemical bond, unlike those in the van der Waals crystals of our tests.", "The remaining notes are on the crystal's structure and ground state.", "Learned potentials relaxed some other structures of this formula and put them higher, and DFT didn't calculate them, so one may still be lower."]}, "run_times": {"this_property": ["r²SCAN+rVV10 single point, 5 runs (10 atoms): from 10 s (25 k-points, cell with vacuum) to 16 s (100 k-points) on 4 vCPUs (AMD EPYC), summing to 64 s.", "r²SCAN+rVV10 relaxation in a fixed cell, 2 runs (10 atoms, 25 k-points, cell with vacuum, 5 steps): 6 to 8 s each on 16 vCPUs (AMD EPYC).", "r²SCAN+rVV10 single point with band energies, 4 runs (10 atoms, 25 k-points, cell with vacuum): from 7 s (bands at 40 k-points) to 9 s (bands at 39 k-points) on 16 vCPUs (AMD EPYC), summing to 32 s.", "r²SCAN+rVV10 single point with band energies, 6 runs (10 atoms, 25 k-points, bands at 6 k-points, cell with vacuum): 8 to 11 s each on 4 vCPUs (AMD EPYC), summing to 57 s.", "HSE06 single point with band energies, 2 runs (10 atoms): 22 s (16 k-points, bands at 4 k-points, cell with vacuum) and 23 s (81 k-points, bands at 2 k-points) on 16 vCPUs (AMD EPYC).", "r²SCAN+rVV10+SOC single point with band energies (10 atoms, 32 k-points, bands at 10 k-points, cell with vacuum): 20 s on 16 vCPUs (AMD EPYC).", "Together these used 38 vCPU-minutes."]}}